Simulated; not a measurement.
{"formula": "Ag2S", "space_group": "Cmcm", "property": "Seebeck coefficient against doping and temperature", "of": {"carriers": "electrons"}, "method": {"name": "Boltzmann equation at a constant relaxation time, on r²SCAN's bands with spin–orbit coupling", "program": "The DFT code and BoltzTraP2 26.3.1", "known_error": "In our only tests with gaps over 1 eV in r²SCAN, on three oxides and TiCoSb, whose gaps reach 2.2 eV, it fell short of all 14 measured coefficients, typically by a third."}, "notes": ["BoltzTraP2 interpolated the bands from 514 k-points that symmetry leaves distinct, and misses further points near the edges by about 1 meV.", "Each mass is that of one parabolic band with as many electrons and the same conductivity or Seebeck coefficient.", "The values without an axis are for grains of all orientations side by side.", "While one sign of carrier conducts, the coefficient depends on how the relaxation time changes with energy, and not on its length. The second set of values has scattering in proportion to the density of states, which in doped crystals missed measurements by more, nearly always falling short, and sometimes had the wrong sign.", "Doping only moves the Fermi level in the static crystal's bands, which is crude at 10²¹ per cm³. Phonon drag and polarons are left out, and whether the crystal can be so doped or so heated isn't calculated.", "The remaining notes are on the crystal's structure and ground state.", "r²SCAN puts Cu's and Ag's filled d levels too high, so such a compound's gap is typically 0.6 to 1.1 eV too narrow, and can close."], "caution": "Some of these results are doubtful; see the notes after them.", "structure": {"cell": {"a": 4.761, "b": 6.962, "c": 7.379}, "sites": [["Ag", "4a", 0, 0, 0], ["Ag", "4c", 0, 0.3869, 0.25], ["S", "4c", 0, 0.775, 0.25]], "relaxed_in": "r²SCAN", "starting_structure": "a calculated one from the Materials Project"}, "values": {"net_doping_per_cm3": [1e+18, 1e+19, 1e+20, 1e+21], "seebeck_coefficient_microvolt_per_K": {"300 K": [-397, -205, -60, -39], "600 K": [-486, -290, -128, -75], "900 K": [-559, -364, -194, -105]}, "seebeck_coefficient_with_scattering_by_density_of_states_microvolt_per_K": {"300 K": [-355, -171, -29, -12], "600 K": [-436, -241, -65, -20], "900 K": [-484, -287, -103, -28]}, "seebeck_coefficient_by_axis_microvolt_per_K": {"a": {"300 K": [-398, -204, -52, -37], "600 K": [-477, -281, -112, -70], "900 K": [-541, -345, -173, -99]}, "b": {"300 K": [-387, -199, -78, -39], "600 K": [-503, -310, -161, -75], "900 K": [-592, -398, -227, -107]}, "c": {"300 K": [-404, -211, -63, -43], "600 K": [-493, -297, -132, -82], "900 K": [-569, -374, -204, -114]}}, "conductivity_over_relaxation_time_1e18_per_ohm_m_s": {"300 K": [0.088, 0.86, 7.4, 63], "600 K": [0.08, 0.79, 7.2, 62], "900 K": [0.074, 0.74, 7.0, 61]}, "conductivity_over_relaxation_time_by_axis_1e18_per_ohm_m_s": {"a": {"300 K": [0.16, 1.6, 13, 78], "600 K": [0.14, 1.4, 12, 77], "900 K": [0.12, 1.2, 11, 76]}, "b": {"300 K": [0.05, 0.47, 4.3, 59], "600 K": [0.047, 0.46, 4.8, 58], "900 K": [0.049, 0.49, 5.1, 57]}, "c": {"300 K": [0.056, 0.56, 5.2, 52], "600 K": [0.054, 0.54, 5.1, 51], "900 K": [0.052, 0.52, 5.0, 50]}}, "undoped_seebeck_coefficient_microvolt_per_K": {"900 K": -328}, "undoped_seebeck_coefficient_with_scattering_by_density_of_states_microvolt_per_K": {"900 K": -795}, "undoped_seebeck_coefficient_by_axis_microvolt_per_K": {"a": {"900 K": -590}, "b": {"900 K": 195}, "c": {"900 K": -645}}, "undoped_conductivity_over_relaxation_time_1e18_per_ohm_m_s": {"900 K": 0.0016}, "undoped_conductivity_over_relaxation_time_by_axis_1e18_per_ohm_m_s": {"a": {"900 K": 0.0022}, "b": {"900 K": 0.0017}, "c": {"900 K": 0.00091}}, "undoped_carriers_of_each_sign_per_cm3": {"900 K": 1.5e+16}, "fermi_level_above_the_conduction_band_bottom_eV": {"300 K": [-0.06, 0.01, 0.15, 0.48], "600 K": [-0.17, -0.04, 0.14, 0.47], "900 K": [-0.3, -0.12, 0.1, 0.45]}, "conductivity_mass_in_electron_masses": {"300 K": [0.32, 0.33, 0.38, 0.45], "600 K": [0.35, 0.36, 0.39, 0.45], "900 K": [0.38, 0.38, 0.41, 0.46]}, "seebeck_mass_in_electron_masses": {"300 K": [0.47, 0.47, 0.44, 1.3], "600 K": [0.47, 0.47, 0.53, 1.3], "900 K": [0.55, 0.56, 0.65, 1.3]}, "highest_power_factor_over_relaxation_time_1e10_W_per_m_K2_s": {"300 K": 9.8, "600 K": 35, "900 K": 68}, "doping_at_that_power_factor_per_cm3": {"300 K": 1e+21, "600 K": 1e+21, "900 K": 1e+21}, "seebeck_coefficient_at_that_power_factor_microvolt_per_K": {"300 K": -39, "600 K": -75, "900 K": -105}, "with_a_coefficient_of_at_least_100_microvolt_per_K": {"highest_power_factor_over_relaxation_time_1e10_W_per_m_K2_s": {"300 K": 3.9, "600 K": 17}, "doping_at_that_power_factor_per_cm3": {"300 K": 2e+19, "600 K": 3e+20}, "seebeck_coefficient_at_that_power_factor_microvolt_per_K": {"300 K": -155, "600 K": -100}}, "gap_of_these_bands_eV": 1.48}, "ground_state": {"method": "r²SCAN", "program": "dft", "energy_above_hull_meV_per_atom": 0, "magnetic_order": "none"}, "notes_on_the_results": {"notes": ["The bands have a gap of 1.48 eV, against a gap of 1.49 eV without spin–orbit coupling.", "Within 0.3 eV of their bottom, the conduction bands have minima at a point near k = (0, 0.08, 0) (2 valleys), at Γ (one valley, 0.20 eV higher) and at the zone-boundary point k = (0, 1, 0) (one valley, 0.29 eV higher). Here k is in the reciprocal axes of the conventional cell. Valleys with a barrier of under 15 meV between them count as one.", "The undoped values hang on the gap, and the coefficient above all on the assumption that electrons and holes have the same relaxation time. At 900 K they hold only for a perfect crystal, since a real one's defects can outnumber so few carriers. At 900 K the coefficient can be tens of μV/K off, since the sums count no state over 18 kT from the Fermi level. At 300 and 600 K the gap is too wide for the sums to give them.", "The highest power factor is sought among the dopings of 10¹⁷ to 10²¹ per cm³ that give the coefficient the carriers' own sign, and leave the Fermi level within 0.5 eV of the gap. At 300, 600 and 900 K it is still rising at one of those limits. At 300 and 600 K its coefficient is under 100 μV/K in size, so the carriers' own conduction of heat would leave a poor thermoelectric.", "The remaining notes are on the crystal's structure and ground state.", "The crystal's relaxation began in space group P2_1/c with 12 atoms in the primitive cell, and ended within 0.03 Å of the higher symmetry of space group Cmcm.", "Only estimates put some other structures of this formula higher, so one may still be lower. They rest partly on a stored DFT result in the DFT code's r²SCAN+rVV10, shifted by a fit to the scale of the DFT code's r²SCAN, and partly on a structure that a learned potential relaxed, and DFT didn't."]}, "run_times": {"this_property": ["r²SCAN+SOC single point with band energies, 3 runs (6 atoms, 96 k-points): from 12 s (bands at 75 k-points) to 20 s (bands at 255 k-points) on 16 vCPUs (AMD EPYC), summing to 50 s.", "BoltzTraP2, band interpolation and Boltzmann transport (6 atoms, 6 bands, 514 irreducible k-points): 7 s on 4 vCPUs (AMD EPYC).", "BoltzTraP2, band interpolation and search for valleys (6 atoms, 6 bands, 514 irreducible k-points): 5 s on 4 vCPUs (AMD EPYC).", "Together these used 14 vCPU-minutes."]}}